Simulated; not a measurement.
{"formula": "Sc5Ag2", "space_group": "Ibam", "property": "relaxed structure and formation energy", "method": {"name": "r²SCAN", "program": "dft", "known_error": "On alloys and other crystals with few anions or none in our tests, it missed measured formation enthalpies by 0.05 eV per atom and volumes by 1.5% on average. Its competing phases and elements may have used any of our builds. Put on one zero, their energies agreed within 0.13 meV per atom in nine of ten, but about one magnetic run in fifty ended in another state."}, "notes": ["A learned potential took the relaxation's first steps, and DFT finished it. No distortion of lower symmetry was looked for, except any that an order of spins or orbitals brings, so the crystal may be unstable against one.", "The hull is built from a list of measured and predicted phases of these elements, in the same method. Most of those were relaxed by a learned potential and then loosely by DFT, which in a few left the potential's cell as it was.", "In our tests the cohesive energies of 22 transition metals missed by 0.4 eV per atom on average, and a compound carries its elements' errors in proportion.", "The states at the Fermi level are averaged over about 0.1 eV.", "A label such as Sc1 counts that element's sites, in the structure's order.", "The formation energy is relative to hcp Sc (ferromagnetic in r²SCAN, unlike the real metal; the moments lower that metal by about 40 meV per Sc atom) and fcc Ag.", "Our list of phases has no other structure of this formula, so none was compared."], "caution": "Some of these results are doubtful; see the notes after them.", "values": {"formation_energy_eV_per_atom": -0.097, "energy_above_hull_meV_per_atom": 70, "cohesive_energy_eV_per_atom": 3.79, "band_gap_eV": 0.0, "states_at_fermi_level_per_eV_per_atom": 0.77, "unenhanced_sommerfeld_coefficient_mJ_per_K2_per_mol_of_atoms": 1.81, "density_g_per_cm3": 4.69, "volume_Å3_per_atom": 22.27, "magnetic_order": "ferromagnetic", "kind_of_order_is_decided_in_this_method": false, "net_moment_μB_per_formula_unit": 0.89, "dimensions_of_bonding": 3, "is_polar": false, "nearest_neighbours_Å": {"Sc–Ag": 2.7}, "neighbours": {"Sc1": "4 Ag at 2.94 Å and 8 Sc (4 at 3.15, 2 at 3.18 and 2 at 3.25 Å) [distorted cuboctahedron]", "Sc2": "4 Ag (2 at 2.82 and 2 at 3.17 Å, the nearest two 115° apart) and 9 Sc at 3.18 to 3.49 Å", "Sc3": "4 Ag (1 at 2.70, 1 at 3.08 and 2 at 3.28 Å) and 7 Sc at 3.15 to 3.49 Å", "Ag": "10 Sc at 2.70 to 3.28 Å"}, "lowest_mixture_of_other_formulas": [{"formula": "Sc2Ag", "space_group": "Fd-3m", "share_of_atoms": 0.857, "formation_energy_eV_per_atom": -0.195, "structure_is_from": "Alexandria"}, {"formula": "Sc", "share_of_atoms": 0.143}], "energy_above_that_mixture_meV_per_atom": 70}, "structure": {"cell": {"a": 6.823, "b": 14.349, "c": 6.368}, "sites": [["Sc", "4a", 0, 0, 0.25], ["Sc", "8g", 0, 0.2268, 0.25], ["Sc", "8j", 0.1484, 0.4105, 0], ["Ag", "8j", 0.2424, 0.6206, 0]], "relaxed_in": "r²SCAN", "before_relaxation": {"source": "a calculated one from the Alexandria database", "space_group": "Ibam", "cell": {"a": 6.929, "b": 14.206, "c": 6.362}, "sites": [["Sc", "4a", 0, 0, 0.25], ["Sc", "8g", 0, 0.2267, 0.25], ["Sc", "8j", 0.1537, 0.4105, 0], ["Ag", "8j", 0.2364, 0.6218, 0]]}}, "notes_on_the_results": {"notes": ["The magnetic order is undecided, since the lowest states are too close to rank with confidence. DFT often gives a metal weak moments that the real one lacks, so this one's may not be real."]}, "run_times": {"relaxation_and_ground_state": ["The learned potential PET-MAD, first guess at the structure, which DFT may not use (14 atoms): 16 s on 4 vCPUs (Intel Xeon).", "r²SCAN single point, 2 runs (14 atoms): 15 s (120 k-points, light settings) and 67 s (32 k-points, spin-polarised) on 4 vCPUs (Intel Xeon).", "r²SCAN single point, 11 runs (14 atoms): from 10 s (120 k-points, spin-polarised, light settings) to 37 s (320 k-points, spin-polarised) on 16 vCPUs, summing to 3.6 min.", "r²SCAN relaxation, 3 runs (14 atoms): from 11 s (128 k-points, 4 steps) to 38 s (128 k-points, spin-polarised, 5 steps) on 16 vCPUs, summing to 71 s.", "r²SCAN single point with band energies (14 atoms, 320 k-points, bands at 132 k-points, spin-polarised): 82 s on 16 vCPUs (AMD EPYC).", "Together these used 1.7 vCPU-hours."]}}